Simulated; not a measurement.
{"formula": "SrNiIrZn", "space_group": "R3m", "property": "optical response and colour of a metal", "method": {"name": "r²SCAN", "program": "dft", "known_error": "In our tests on 21 metals, its reflectance near 633 nm missed the measured one by 4 percentage points in the median, but by 19 to 28 in copper, TiN and AuAl₂, and in an earlier test by 38 in VN."}, "notes": ["The spectrum is that of independent particles, without local fields or spin–orbit coupling. The free electrons' damping isn't calculated, but taken as 0.1 eV. The transitions between bands are smeared by 0.1 eV, and their lifetimes, which would smooth peaks and dips, are left out.", "A reflectance is a flat surface's at normal incidence, and the colour is that of its mirror reflection in daylight. They and ε are means over polarisations. The film is free-standing and has that mean ε, and the sunlight is AM1.5G. The sphere is far smaller than the wavelength, and a value for a range is a mean over photon energy. The dip is the lowest clear local minimum from 390 to 750 nm, and its place is only rough.", "The lowest plasmon is taken as the first energy at which ε₁ rises through zero with an ε₂ under 2, or under 5 if that zero is sharp. The strongest peak of energy loss can lie far higher."], "structure": {"cell": {"a": 4.231, "c": 15.666}, "sites": [["Sr", "3a", 0, 0, 0], ["Ni", "3a", 0, 0, 0.1891], ["Ir", "3a", 0, 0, 0.5087], ["Zn", "3a", 0, 0, 0.8093]], "relaxed_in": "r²SCAN", "starting_structure": "a calculated one from the Alexandria database"}, "values": {"unscreened_plasma_energy_of_free_electrons_eV": 3.61, "least_unscreened_plasma_energy_over_polarisations_eV": 2.23, "polarisation_of_plasmon_and_onset": "across c", "lowest_plasmon_eV": 6.44, "interband_onset_eV": null, "reflectance_percent": {"450 nm": 42, "550 nm": 45, "633 nm": 49, "650 nm": 49}, "permittivity_at_633_nm": {"ε1": -0.04, "ε2": 13}, "dip_in_reflectance": {"wavelength_nm": 450, "reflectance_percent": 42}, "interband_ε2": {"0.5 eV": 22, "0.75 eV": 47, "1 eV": 36, "1.25 eV": 21, "1.5 eV": 16, "2 eV": 12, "3 eV": 16, "5 eV": 3.6}, "plasmonic_quality_−ε1/ε2_at_633_nm": 0.0, "colour_CIELAB": {"L*": 73, "a*": 2, "b*": 3, "C*": 4}, "sunlight_absorbed_by_an_opaque_piece_percent": 48, "daylight_through_a_10_nm_film_percent": 36, "width_of_hyperbolic_range_eV": 0.0, "absorption_of_a_small_sphere_in_water_um2_per_um3": {"400 to 700 nm": 16, "700 to 1350 nm": 4.7}, "mean_interband_ε2_from_800_to_2500_nm": 31}, "ground_state": {"method": "r²SCAN", "program": "dft", "energy_above_hull_meV_per_atom": 41, "magnetic_order": "none"}, "notes_on_the_results": {"notes": ["The free electrons' plasma energy is 3.61 eV (4.1 across c and 2.2 along c). The plasmon is given for light polarised across c, where the crystal conducts best. That polarisation's ε₁ first rises through zero at 0.47 eV, but with an ε₂ of 44 that is too damped to count as a plasmon. The lowest zero that is sharp, or has little loss, is the plasmon at 6.44 eV. By axis, the lowest plasmons are: 6.44 eV (a zero at 0.47 eV is too damped) across c and none under 8 eV (a zero at 0.60 eV is too damped) along c.", "Up to 8 eV, the mean ε₂ of the transitions between bands has local peaks of 48 at 0.8 eV, 16 at 3.0 eV and 3.7 at 6.8 eV. For light polarised across c, the ε₂ of the transitions between bands is already over 1 at 0.3 eV, the lowest energy that is looked at, so no onset is given. A clear window, in which it stays under 1 just above the plasmon, is looked for only where the plasmon lies under 5 eV.", "At 633 nm, by axis, ε is −4.6 + 15i across c and 9.0 + 8.1i along c. Depending on the polarisation, it reflects 56% across c and 34% along c, a contrast of 22 points.", "The absorption of a small sphere of it in water has no strong, clear peak between 0.5 and 5 eV, but rises to 133 μm² per μm³ by 5 eV. The sphere's plasmon needs ε₁ near −3.5 and a small ε₂.", "From 4.10 eV to 6.44 eV, ε₁ is negative for one polarisation and positive for another, and that is the widest of several such stretches. But to count as hyperbolic it has to be larger in size than ε₂ in both, and no such range is 0.05 eV wide. Within that stretch it comes nearest at 5.40 eV, where ε is −2.5 + 2.1i across c and 2.3 + 4.4i along c."]}, "run_times": {"this_property": ["r²SCAN single point with independent-particle optics (4 atoms, 700 k-points, 175-point k-mesh for the optics, 68 bands, k·p interpolation between the k-points): 34 s on 4 vCPUs (AMD EPYC)."]}}